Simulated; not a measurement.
{"formula": "C7H12Li2O11S", "space_group": "P-1", "property": "spin–orbit splittings at the band edges", "method": {"name": "r²SCAN with spin–orbit coupling", "program": "dft", "known_error": "In our tests on 11 semiconductors with no atom heavier than tellurium, r²SCAN's split-off energies were typically 5% under the measured ones (in Carrier and Wei, arXiv:cond-mat/0403409), while its gaps are usually too narrow, and its spin splittings have had only one test against measurement (Sakano et al., arXiv:1205.3005)."}, "notes": ["The bands, and so the gap, were made self-consistent with spin–orbit coupling, with no atom moved.", "The crystal has an inversion, which with time reversal keeps every level twofold, so no band's spins are split.", "Coordinates of k are in the reciprocal axes of the conventional cell.", "The remaining notes are on the crystal's structure and ground state.", "The gap in r²SCAN+rVV10 is typically 20 to 30% too narrow, by our tests."], "values": {"r²SCAN_gap_without_the_coupling_eV": 2.92, "r²SCAN_gap_with_the_coupling_eV": 2.92, "valence_top_at": "zone-boundary point k = (0.5, −0.5, 0)", "conduction_bottom_at": "near k = (0.21, 0.21, 0)", "valence_spin_splitting_meV": 0, "valence_spin_splitting_coefficient_α_eV_Å": 0, "conduction_spin_splitting_meV": 0, "conduction_spin_splitting_coefficient_α_eV_Å": 0}, "structure": {"cell": {"a": 7.455, "b": 7.765, "c": 11.476, "alpha": 100.93, "beta": 92.53, "gamma": 116.62}, "sites": [["Li", "2i", 0.0277, 0.4724, 0.1964], ["Li", "2i", 0.0408, 0.9047, 0.8504], ["H", "2i", 0.0873, 0.267, -0.0122], ["H", "2i", 0.1226, 0.4275, 0.6051], ["H", "2i", 0.2249, 0.6428, 0.9965], ["H", "2i", 0.2762, 0.3861, 0.0902], ["H", "2i", 0.2601, 0.0678, 0.7019], ["H", "2i", 0.3085, 0.5583, 0.8902], ["H", "2i", 0.3583, 0.0908, 1.0111], ["H", "2i", 0.407, 0.0066, 0.89], ["H", "2i", 0.36, 0.5626, 0.4131], ["H", "2i", 0.4328, 0.3262, 0.8874], ["H", "2i", 0.4945, 0.2568, 0.3888], ["H", "2i", 0.4829, 0.419, 0.7771], ["C", "2i", 0.0316, 0.2982, 0.4087], ["C", "2i", 0.1057, 0.8169, 0.4097], ["C", "2i", 0.1131, 0.8555, 0.5351], ["C", "2i", 0.248, 0.963, 0.3599], ["C", "2i", 0.2561, 0.0385, 0.6055], ["C", "2i", 0.3892, 0.1457, 0.4307], ["C", "2i", 0.3918, 0.1847, 0.5547], ["O", "2i", 0.0086, 0.2762, 0.2968], ["O", "2i", 0.0338, 0.3554, 0.6623], ["O", "2i", 0.0434, 0.8994, 0.1548], ["O", "2i", 0.1276, 0.3028, 0.0744], ["O", "2i", 0.1761, 0.4506, 0.4789], ["O", "2i", 0.2391, 0.7231, 0.1656], ["O", "2i", 0.219, 0.6178, 0.91], ["O", "2i", 0.3275, 0.0701, 0.9245], ["O", "2i", 0.4119, 0.0762, 0.1736], ["O", "2i", 0.4715, 0.4503, 0.8627], ["O", "2i", 0.4784, 0.6373, 0.3724], ["S", "2i", 0.2368, 0.9133, 0.2032]], "relaxed_in": "r²SCAN+rVV10", "starting_structure": "a measured one from the Crystallography Open Database"}, "ground_state": {"method": "r²SCAN+rVV10", "program": "dft", "energy_above_hull_meV_per_atom": 97, "magnetic_order": "none"}, "notes_on_the_results": {"notes": ["Without the coupling, neither edge is a threefold level that lies clear of the other bands, so no split-off energy is given.", "The remaining notes are on the crystal's structure and ground state.", "Its volume ends 6% smaller than in the measured structure from which it began. The calculation leaves out thermal and zero-point expansion."]}, "run_times": {"this_property": ["r²SCAN single point, 2 runs (66 atoms): 11 s (18 k-points) and 23 s (75 k-points) on 16 vCPUs.", "r²SCAN single point with band energies, 2 runs (66 atoms, 18 k-points): 22 s (bands at 61 k-points) and 32 s (bands at 90 k-points) on 16 vCPUs (AMD EPYC).", "r²SCAN+SOC single point with band energies (66 atoms, 18 k-points, with a search for the band edges over many further k-points): 35 s on 16 vCPUs (AMD EPYC).", "Together these used 33 vCPU-minutes."]}}